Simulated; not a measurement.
{"formula": "La6CoRuIn2", "space_group": "Fm-3m", "property": "orbital make-up of the electronic states", "method": {"name": "r²SCAN, with Löwdin's projections of the states", "program": "our DFT code", "known_error": "In our tests on 61 crystals, our DFT code and VASP agreed within 0.05 eV on a centre and 1 point on a share nine times in ten, but another choice of orbitals often changes a share by 10 to 60% of itself, and typically moves a centre by 0.1 eV, or by 0.3 for an early metal's d and 0.7 for a metal's p."}, "notes": ["Our DFT code projects the states on free atoms' orbitals, made orthogonal by Löwdin's method, and our own script averages over energy, so counts and shares are approximate.", "A shell's centre is the mean energy of the middle 80% of its filled states, over all its element's atoms, and its marks are the means around their 10% and 90% points. Its count includes its share of the bonds, so a formally empty shell has one too.", "Energies are from the Fermi level, and states are counted down to −12 eV, or −17 for La 5d, In 5s and In 5p. A shell may have gaps between its marks, so its centre is a mean and needn't be a level. Weight in a distant band can pull a mark far out, and the centre too.", "Densities of states are of both spins, and are converged to about 5%, except beside narrow peaks and in dips. Those at the Fermi level are averaged over about 0.1 eV, so beside a steep edge they take in its tail.", "The rest of the states lies in shells that aren't named, such as most elements' outer s, or in no orbital, as between the atoms. Most metals' empty p shells aren't projected on, so their neighbours' counts and shares take in part of that weight.", "The d shell of La is wide enough to take in part of the neighbours' states, so its weight in the filled states and at the Fermi level can be too high.", "The f shell of La is empty in the free atom, so its count is mixed in from other states, and its weight in the filled states and at the Fermi level depends much on the projection.", "These states are calculated without spin–orbit coupling, which would split In 5p.", "The remaining notes are on the crystal's structure and ground state.", "r²SCAN puts the magnetic metals Cr, Fe and Co too low in energy beside many of their compounds, so one that has been made can seem unstable, most of all where that element is among its competing phases."], "structure": {"cell": {"a": 10.755}, "sites": [["La", "24e", 0.2468, 0, 0], ["Co", "4a", 0, 0, 0], ["Ru", "4b", 0.5, 0.5, 0.5], ["In", "8c", 0.25, 0.25, 0.25]], "relaxed_in": "r²SCAN", "starting_structure": "a calculated one from the Alexandria database"}, "values": {"filled_shells": {"La 5d": {"electrons_per_atom": 2.1, "centre_eV": -1.78, "lower_mark_eV": -3.8, "upper_mark_eV": -0.3}, "La 4f": {"electrons_per_atom": 0.2, "centre_eV": -1.56, "lower_mark_eV": -3.0, "upper_mark_eV": -0.2}, "Co 3d": {"electrons_per_atom": 7.9, "centre_eV": -2.27, "lower_mark_eV": -2.8, "upper_mark_eV": -1.4}, "Ru 4d": {"electrons_per_atom": 7.3, "centre_eV": -2.86, "lower_mark_eV": -3.4, "upper_mark_eV": -1.6}, "In 5s": {"electrons_per_atom": 1.3, "centre_eV": -4.82, "lower_mark_eV": -5.1, "upper_mark_eV": -4.2}, "In 5p": {"electrons_per_atom": 2.4, "centre_eV": -0.81, "lower_mark_eV": -1.7, "upper_mark_eV": -0.1}}, "states_at_the_fermi_level_per_eV_per_atom": 0.91, "mean_states_per_eV_per_atom_in_ranges_from_the_fermi_level": {"−1.5 to 0 eV": 0.94, "−0.3 to 0 eV": 0.99, "0 to 0.3 eV": 0.74, "0 to 1.5 eV": 0.99}, "shares_at_the_fermi_level_percent": {"La 5d": 50, "In 5p": 29, "La 4f": 7, "Ru 4d": 3, "Co 3d": 3, "the rest": 7}, "states_at_the_fermi_level_per_eV_per_atom_of_its_element": {"La 5d": 0.76, "La 4f": 0.11, "Co 3d": 0.23, "Ru 4d": 0.28, "In 5s": 0.013, "In 5p": 1.34}}, "ground_state": {"method": "r²SCAN", "program": "our DFT code", "energy_above_hull_meV_per_atom": 59, "magnetic_order": "none"}, "notes_on_the_results": {"notes": ["Within 1.5 eV of the Fermi level the density of states, per eV and atom and averaged over about 0.1 eV, is highest (1.36) at +1.40 eV. Within 1.5 eV of the Fermi level it is lowest (0.61) at +0.30 eV."]}, "run_times": {"this_property": ["Our DFT code, r²SCAN single point with density of states (10 atoms, 6×6×6 k-mesh, 11×11×11 k-mesh for the density of states): 19 s on 16 vCPUs (AMD EPYC)."]}}